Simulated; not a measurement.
{"formula": "BaAg2S2", "space_group": "P-3m1", "property": "Raman spectrum", "method": {"name": "harmonic modes at Γ, from force constants, Born charges and Raman tensors by perturbation theory in r²SCAN, with Placzek's formula for a powder's areas at 532 nm and 300 K, off resonance", "program": "The DFT code, with our own scripts for the modes, their symmetries and their areas", "known_error": "In our tests on 40 insulators, half of 110 measured Raman lines were met within 1.4%, and nine in ten within 7%; the line of largest area was the one that is measured strongest in 8 of 10 crystals (whose spectra we took from memory), and no efficiency was set against a measured one."}, "notes": ["Strongest means of largest area. Widths aren't calculated, and a narrow line may stand taller.", "Only a few kinds of bond are examined in naming a mode's motion, so it may also stretch others.", "The remaining notes are on the crystal's structure and ground state.", "A real form can lie above another if it is made at high pressure or temperature. DFT can also misrank two forms, as r²SCAN puts rutile above anatase, and hcp Co above bcc.", "r²SCAN puts Cu's and Ag's filled d levels too high, so such a compound's gap is typically 0.6 to 1.1 eV too narrow, and can close."], "caution": "Some of these results are doubtful; see the notes after them.", "structure": {"cell": {"a": 4.385, "c": 7.241}, "sites": [["Ag", "2d", "1/3", "2/3", 0.3764], ["Ba", "1a", 0, 0, 0], ["S", "2d", "1/3", "2/3", 0.7441]], "relaxed_in": "r²SCAN", "starting_structure": "a measured one from the Crystallography Open Database"}, "values": {"lines_allowed_by_symmetry": 4, "strongest_line_cm-1": 52, "strongest_line_percent_of_area": 59, "strongest_line_efficiency_1e-9_per_cm_per_sr": 2500, "total_efficiency_1e-9_per_cm_per_sr": 4200, "lines": [{"frequency_cm-1": 52, "symmetry": "Eg", "area_percent_of_strongest": 100, "kinetic_energy_and_motion": "Ag 94%"}, {"frequency_cm-1": 68, "symmetry": "A1g", "area_percent_of_strongest": 37, "kinetic_energy_and_motion": "Ag 98%"}, {"frequency_cm-1": 182, "symmetry": "Eg", "area_percent_of_strongest": 17, "kinetic_energy_and_motion": "S 94%; stretches Ag–S"}, {"frequency_cm-1": 256, "symmetry": "A1g", "area_percent_of_strongest": 15, "kinetic_energy_and_motion": "S 98%; stretches Ag–S"}], "optical_modes_by_where_symmetry_allows_them": {"Raman": "2A1g + 2Eg", "infrared": "2A2u + 2Eu"}, "mean_electronic_permittivity": 6.42}, "ground_state": {"method": "r²SCAN", "program": "dft", "energy_above_hull_meV_per_atom": 26, "magnetic_order": "none"}, "notes_on_the_results": {"notes": ["With a least direct gap of only 1.38 eV in r²SCAN, the Raman strengths are rough, and in our test a gap of 1.2 eV gave ZnO the wrong strongest line. They grow fast as a gap narrows, so any error in the gap shows in them, and a laser of 2.33 eV that is near the real gap, or above it, gives other strengths, by resonance.", "A separate calculation of its harmonic spectrum, by frozen waves, found no imaginary mode at its own wavevectors.", "The remaining notes are on the crystal's structure and ground state.", "The crystal lies 26 meV per atom above another structure of this formula, one from our own calculations in space group R-3."]}, "run_times": {"this_property": ["r²SCAN DFPT Γ-point phonons, permittivity and Born charges with their ground state (5 atoms, 240 k-points, further k-points of its own for the field's response): 23 s on 16 vCPUs (AMD EPYC).", "r²SCAN DFPT Raman tensors and χ⁽²⁾ with their ground state (5 atoms, 144 k-points, 600-point k-mesh for the density and further k-points of its own for the field's response): 87 s on 16 vCPUs (AMD EPYC).", "Together these used 29 vCPU-minutes."]}}